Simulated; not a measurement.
{"formula": "SrCO3", "space_group": "Pnma", "property": "band gap under pressure", "method": {"name": "r²SCAN, from cells of slightly less and more volume with the shape and atoms relaxed, at 0 K", "program": "dft", "known_error": "In our tests of r²SCAN on nine mostly stiff crystals without moments, the gap's dE/d ln V was on average 1.0 eV from the measured one and its dE/dP 7 meV per GPa, though a soft crystal's error per GPa can be many times that."}, "notes": ["The remaining notes are on the crystal's structure and ground state.", "The gap in r²SCAN is typically 20 to 30% too narrow, by our tests."], "caution": "Some of these results are doubtful; see the notes after them.", "structure": {"cell": {"a": 5.992, "b": 5.115, "c": 8.43}, "sites": [["Sr", "4c", 0.2434, 0.25, 0.0837], ["C", "4c", 0.0868, 0.25, 0.7415], ["O", "4c", 0.0962, 0.25, 0.5892], ["O", "8d", 0.0874, 0.0321, 0.8183]], "relaxed_in": "r²SCAN", "starting_structure": "a measured one from the Crystallography Open Database"}, "values": {"gap_slope_with_pressure_meV_per_GPa": -1.1, "gap_slope_with_log_volume_eV": 0.07, "least_direct_gap_slope_with_log_volume_eV": -0.07, "hydrostatic_bulk_modulus_GPa": 62.0}, "measured": ["The measured bulk modulus is 64 ± 4 GPa, at room temperature, by Brillouin spectroscopy, on single crystals (Biedermann et al., High Pressure Research, 2017).", "Crystals usually soften as they warm, so a modulus that is measured at room temperature tends to lie below the true one at 0 K.", "Measured: bulk modulus 59 GPa (strontianite (aragonite type), single crystal, 298 K, adiabatic, from single-crystal stiffnesses, Brillouin spectroscopy).", "Measured: bulk modulus 59 GPa (strontianite (aragonite type), single crystal, 298 K, adiabatic, aggregate from single-crystal stiffnesses, Brillouin spectroscopy)."], "ground_state": {"method": "r²SCAN", "program": "dft", "energy_above_hull_meV_per_atom": 0, "band_gap_eV": 5.14, "magnetic_order": "none"}, "notes_on_the_results": {"notes": ["With 2% less and more volume (steps of 0.02 in ln V), and the shape and atoms relaxed, the pressure changes by +1.29 and −1.19 GPa, which is a bulk modulus of 62.0 GPa. Each 1% of volume changes a by 0.59%, b by 0.19% and c by 0.22%.", "The r²SCAN gap changes by −3 meV when squeezed and by 0 meV when stretched, so dE/d ln V is 0.07 eV and dE/dP is −1.1 meV per GPa. The two sides differ, so that slope is rough.", "The least direct gap changes by 0 meV when squeezed and by −2 meV when stretched, so its dE/d ln V is −0.07 eV and its dE/dP is 1.1 meV per GPa. The two sides differ, so that slope is rough.", "A slope of under 1 eV in the volume is within the method's error, so even its sign is unsure."]}, "run_times": {"this_property": ["r²SCAN relaxation in a fixed cell, 6 runs (20 atoms, 160 k-points): from 7 s (1 step) to 33 s (3 steps) on 16 vCPUs, summing to 2.6 min.", "r²SCAN single point with band energies, 3 runs (20 atoms, 36 k-points, bands at 45 k-points): 4 to 6 s each on 16 vCPUs (AMD EPYC), summing to 14 s.", "Together these used 46 vCPU-minutes."]}}